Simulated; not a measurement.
{"material": "amorphous Mg₁O₀.₇₃N₀.₁₈ on 4H-SiC", "family": "amorphous insulators on GaN and silicon carbide", "design": {"channel": "4H-SiC", "host": "Mg", "guest": null, "share": 0.5, "nitrogen": 0.2}, "what": "one cell of amorphous Mg₁O₀.₇₃N₀.₁₈", "formula": "Mg71N12O53", "method": "Quenched from the melt with the learned potential PET-MAD, which also gave the vibrations, and relaxed with its cell in r²SCAN (our DFT code). The gap with vibrations is from one snapshot, so its difference from the gap at rest is noisy. A gap is at Γ. It passes over one filled level for every 20 anions, and up to as many empty ones that are spread over fewer than ten atoms. The optical permittivity is from r²SCAN in VASP.", "check_against_measurements": {"summary": "Barriers for holes were compared with 18 photoemission values from three groups, mostly of simple oxides on GaN. A change of insulator within one group's values was 0.63 eV off, against 1.03 eV for predicting no change, but among the metal oxides alone it was hardly better than predicting no change. Barriers for electrons failed the same check (1.6 eV off, no better than no change), and oxynitrides, the interface's own dipole and the other properties are unchecked.", "properties": {"barrier for holes": {"bar": "missed, with an error in a change of 0.63 eV, where 0.5 was allowed and predicting no change gives 1.03", "least_change_taken_as_resolved": "0.65 eV"}}, "failed": {"barrier for electrons": "an error in a change of 1.63 eV, against a bar of 0.50 and 1.60 for predicting no change"}}, "known_limit": "Against 12 measured cases on GaN and SiC, ten of this method's conduction edges were within about 0.8 eV, as often high as low. MgO's was about 3 eV too low, and that of an oxide of Al and Ti 1.5 eV too high. So a change in the barrier for electrons between insulators was no better than predicting none.", "caveats": ["By our own rule, a cell is partly crystallised if its cations' strongest Bragg peak is over half a perfect crystal's. Glassy ones have 0.15 to 0.4 of it, and some lie between.", "The hybrid's gaps of these glasses can miss those of real films by about 2 eV either way. Silica's is 9.9 eV against a measured 8.9 (Afanas'ev and Stesmans, 2000), and MgO's barriers on GaN are 2.3 eV for holes and 0.1 for electrons, against a measured 1.2 and 2.8 (Supardan and colleagues, 2019)."], "quench_ps": 13.8, "partly_crystallised": false, "density_g_cm3": 2.685, "optical_permittivity_zz": 3.393, "gap_ev": {"r2scan": 1.84, "hse06": 2.563, "dielectric_dependent_pbe0": 3.619, "dielectric_dependent_pbe0_with_vibrations": 3.405}, "cations": {"Mg": {"anions_around": 4.127, "median_bond_angstrom": 2.018}}, "largest_force_left_ev_angstrom": 0.066, "structure_from_learned_potential": {"lattice_angstrom": [[11.903, 0.0, 0.0], [0.0, 11.903, 0.0], [0.0, 0.0, 11.903]], "sites_fractional": [["Mg", 0.4527, 0.6861, 0.0235], ["O", 0.6635, 0.5215, 0.7414], ["Mg", 0.0163, 0.4786, 0.2122], ["Mg", 0.9218, 0.9323, 0.0599], ["Mg", 0.5988, 0.0373, 0.417], ["Mg", 0.016, 0.8029, 0.3387], ["O", 0.9707, 0.1449, 0.2857], ["N", 0.95, 0.7349, 0.687], ["Mg", 0.6202, 0.3133, 0.0267], ["N", 0.7147, 0.7972, 0.7989], ["Mg", 0.3649, 0.2466, 0.688], ["O", 0.303, 0.55, 0.3219], ["Mg", 0.8403, 0.709, 0.2241], ["Mg", 0.6953, 0.7687, 0.4004], ["Mg", 0.6129, 0.5437, 0.4379], ["O", 0.6865, 0.8413, 0.5501], ["Mg", 0.4343, 0.4803, 0.2565], ["Mg", 0.3524, 0.6818, 0.4168], ["Mg", 0.4971, 0.8231, 0.5179], ["O", 0.6386, 0.0389, 0.7592], ["Mg", 0.303, 0.1168, 0.8657], ["Mg", 0.6812, 0.2047, 0.7657], ["Mg", 0.3588, 0.6697, 0.6886], ["O", 0.9304, 0.9982, 0.5843], ["Mg", 0.0317, 0.0697, 0.8967], ["Mg", 0.6125, 0.8849, 0.6909], ["O", 0.0401, 0.2326, 0.8629], ["Mg", 0.1862, 0.7759, 0.5722], ["Mg", 0.7684, 0.4441, 0.6415], ["N", 0.5855, 0.6306, 0.9445], ["Mg", 0.3779, 0.3063, 0.9606], ["O", 0.6607, 0.9648, 0.0047], ["O", 0.4976, 0.9873, 0.5469], ["N", 0.228, 0.761, 0.7568], ["O", 0.8728, 0.5533, 0.2572], ["Mg", 0.8085, 0.9359, 0.5], ["O", 0.99, 0.6677, 0.9312], ["Mg", 0.7847, 0.1838, 0.2912], ["O", 0.7562, 0.6301, 0.4742], ["O", 0.2726, 0.3797, 0.0629], ["O", 0.8122, 0.004, 0.165], ["Mg", 0.6813, 0.906, 0.183], ["O", 0.3391, 0.7855, 0.2679], ["O", 0.5926, 0.4579, 0.2857], ["N", 0.8168, 0.2716, 0.6664], ["O", 0.3311, 0.6167, 0.9479], ["O", 0.0293, 0.0551, 0.0629], ["O", 0.4023, 0.1421, 0.0012], ["Mg", 0.7017, 0.5064, 0.9026], ["Mg", 0.734, 0.108, 0.06], ["Mg", 0.1423, 0.3399, 0.7848], ["O", 0.7525, 0.2195, 0.9266], ["N", 0.7663, 0.0813, 0.4275], ["Mg", 0.5117, 0.7528, 0.2628], ["Mg", 0.5445, 0.4175, 0.6775], ["Mg", 0.4527, 0.5209, 0.8818], ["Mg", 0.6185, 0.8041, 0.949], ["Mg", 0.2876, 0.4618, 0.6142], ["Mg", 0.5995, 0.6689, 0.7743], ["Mg", 0.2251, 0.3572, 0.2294], ["O", 0.5846, 0.8981, 0.3172], ["Mg", 0.1667, 0.5462, 0.416], ["N", 0.4432, 0.8519, 0.9976], ["Mg", 0.885, 0.2803, 0.8228], ["O", 0.1352, 0.5848, 0.1343], ["O", 0.081, 0.6918, 0.4425], ["O", 0.9656, 0.8005, 0.1656], ["Mg", 0.8977, 0.9967, 0.3062], ["Mg", 0.0082, 0.1985, 0.1396], ["O", 0.8498, 0.4318, 0.8806], ["O", 0.522, 0.687, 0.4164], ["O", 0.459, 0.6184, 0.1672], ["Mg", 0.2878, 0.7757, 0.9165], ["Mg", 0.9865, 0.9041, 0.6999], ["O", 0.4981, 0.7581, 0.6753], ["Mg", 0.8478, 0.499, 0.4146], ["Mg", 0.1675, 0.2991, 0.4941], ["N", 0.9235, 0.9376, 0.8741], ["N", 0.107, 0.3968, 0.3544], ["O", 0.1545, 0.9448, 0.6145], ["O", 0.323, 0.8391, 0.4869], ["O", 0.1908, 0.0082, 0.8933], ["O", 0.0265, 0.2093, 0.5145], ["Mg", 0.1221, 0.3195, 0.0004], ["Mg", 0.3231, 0.9976, 0.5544], ["O", 0.8515, 0.837, 0.3624], ["Mg", 0.3293, 0.1632, 0.1532], ["O", 0.3276, 0.3132, 0.5425], ["Mg", 0.5595, 0.2837, 0.2729], ["Mg", 0.067, 0.7202, 0.0678], ["N", 0.8113, 0.3362, 0.3707], ["Mg", 0.1682, 0.9753, 0.0544], ["Mg", 0.3857, 0.2213, 0.4178], ["Mg", 0.3418, 0.8733, 0.1304], ["Mg", 0.2178, 0.5206, 0.0028], ["Mg", 0.6863, 0.2764, 0.4817], ["O", 0.0878, 0.9499, 0.3585], ["O", 0.5144, 0.3808, 0.9309], ["Mg", 0.868, 0.1465, 0.5565], ["Mg", 0.8799, 0.7671, 0.8473], ["Mg", 0.5137, 0.089, 0.6694], ["Mg", 0.7774, 0.7269, 0.6346], ["Mg", 0.2307, 0.9317, 0.7545], ["Mg", 0.0816, 0.6771, 0.79], ["Mg", 0.277, 0.6499, 0.1945], ["O", 0.3885, 0.2966, 0.2602], ["O", 0.2717, 0.6118, 0.5483], ["Mg", 0.9728, 0.6389, 0.555], ["O", 0.2857, 0.274, 0.8282], ["Mg", 0.6229, 0.5847, 0.1174], ["O", 0.6307, 0.4199, 0.5406], ["Mg", 0.7507, 0.4151, 0.2304], ["O", 0.2618, 0.0957, 0.424], ["Mg", 0.8309, 0.3453, 0.025], ["O", 0.2713, 0.0072, 0.1912], ["O", 0.5303, 0.2493, 0.7011], ["O", 0.1728, 0.2101, 0.1687], ["O", 0.4083, 0.5068, 0.7207], ["N", 0.9819, 0.3625, 0.0888], ["Mg", 0.976, 0.503, 0.9507], ["O", 0.1344, 0.391, 0.6334], ["O", 0.9111, 0.4908, 0.5666], ["N", 0.678, 0.2322, 0.1618], ["Mg", 0.9743, 0.348, 0.6017], ["O", 0.5475, 0.1982, 0.4119], ["O", 0.3495, 0.0709, 0.7106], ["Mg", 0.7561, 0.9632, 0.8492], ["Mg", 0.0742, 0.0396, 0.509], ["Mg", 0.2641, 0.9172, 0.346], ["O", 0.1201, 0.4599, 0.891], ["O", 0.6793, 0.7325, 0.1912], ["Mg", 0.1415, 0.0921, 0.2837], ["Mg", 0.9747, 0.2858, 0.3686], ["O", 0.7123, 0.4532, 0.068], ["O", 0.2033, 0.812, 0.057], ["Mg", 0.5014, 0.008, 0.9868]]}, "structure_after_r2scan": {"lattice_angstrom": [[12.129, 0.071, -0.005], [0.071, 11.512, -0.245], [-0.005, -0.245, 12.149]], "sites_fractional": [["Mg", 0.4625, 0.6984, 0.0244], ["O", 0.6591, 0.5038, 0.7395], ["Mg", 0.0239, 0.4839, 0.2204], ["Mg", 0.9056, 0.9466, 0.0315], ["Mg", 0.5858, 0.0358, 0.4289], ["Mg", 0.9984, 0.755, 0.388], ["O", 0.0164, 0.1298, 0.2932], ["N", 0.9635, 0.7232, 0.6816], ["Mg", 0.6155, 0.3081, 0.0275], ["N", 0.7244, 0.7938, 0.7857], ["Mg", 0.3612, 0.243, 0.7008], ["O", 0.2954, 0.5593, 0.2969], ["Mg", 0.8634, 0.7215, 0.2158], ["Mg", 0.6887, 0.7545, 0.3969], ["Mg", 0.5948, 0.5297, 0.4327], ["O", 0.7059, 0.8394, 0.5394], ["Mg", 0.4302, 0.4992, 0.2127], ["Mg", 0.355, 0.6769, 0.4074], ["Mg", 0.4873, 0.8163, 0.5202], ["O", 0.6445, 0.0384, 0.7469], ["Mg", 0.3094, 0.1139, 0.8753], ["Mg", 0.6754, 0.2084, 0.7614], ["Mg", 0.3706, 0.6703, 0.6829], ["O", 0.9269, 0.9904, 0.5639], ["Mg", 0.0327, 0.0729, 0.8879], ["Mg", 0.6313, 0.878, 0.676], ["O", 0.0342, 0.2388, 0.852], ["Mg", 0.1883, 0.769, 0.575], ["Mg", 0.7555, 0.4337, 0.6261], ["N", 0.5925, 0.6387, 0.9362], ["Mg", 0.3887, 0.3192, 0.9638], ["O", 0.6788, 0.9735, 0.984], ["O", 0.4874, 0.9829, 0.5487], ["N", 0.2395, 0.7605, 0.7557], ["O", 0.9384, 0.6075, 0.3011], ["Mg", 0.8056, 0.9458, 0.4712], ["O", 0.9979, 0.6754, 0.9238], ["Mg", 0.7705, 0.162, 0.2881], ["O", 0.7387, 0.6133, 0.4646], ["O", 0.3345, 0.4123, 0.0965], ["O", 0.8196, 0.0296, 0.1743], ["Mg", 0.723, 0.9053, 0.2282], ["O", 0.3415, 0.7997, 0.2639], ["O", 0.5486, 0.4291, 0.298], ["N", 0.8146, 0.2721, 0.6836], ["O", 0.3403, 0.6214, 0.9542], ["O", 0.0164, 0.0664, 0.051], ["O", 0.4106, 0.1514, 0.9988], ["Mg", 0.6911, 0.4928, 0.8966], ["Mg", 0.7324, 0.1137, 0.0627], ["Mg", 0.1448, 0.3467, 0.792], ["O", 0.7502, 0.2325, 0.9419], ["N", 0.7424, 0.1032, 0.4426], ["Mg", 0.5084, 0.7681, 0.2649], ["Mg", 0.5383, 0.4105, 0.673], ["Mg", 0.46, 0.5286, 0.8776], ["Mg", 0.6263, 0.8142, 0.9348], ["Mg", 0.2843, 0.4624, 0.624], ["Mg", 0.6147, 0.6643, 0.7646], ["Mg", 0.2371, 0.3698, 0.228], ["O", 0.5971, 0.8963, 0.3262], ["Mg", 0.1827, 0.535, 0.413], ["N", 0.4454, 0.8686, 0.001], ["Mg", 0.8754, 0.2875, 0.8382], ["O", 0.127, 0.5921, 0.1281], ["O", 0.0943, 0.6636, 0.4775], ["O", 0.9561, 0.8296, 0.1348], ["Mg", 0.9629, 0.9631, 0.2607], ["Mg", 0.0092, 0.2035, 0.1507], ["O", 0.85, 0.448, 0.9009], ["O", 0.5185, 0.6874, 0.4088], ["O", 0.4929, 0.6372, 0.1626], ["Mg", 0.2959, 0.7829, 0.9177], ["Mg", 0.9825, 0.9042, 0.684], ["O", 0.5103, 0.7523, 0.6675], ["Mg", 0.8499, 0.5037, 0.4049], ["Mg", 0.1503, 0.3042, 0.5074], ["N", 0.9262, 0.9422, 0.8542], ["N", 0.1169, 0.3794, 0.3549], ["O", 0.1468, 0.9444, 0.6165], ["O", 0.3173, 0.8312, 0.4871], ["O", 0.1907, 0.0111, 0.8996], ["O", 0.0143, 0.2147, 0.5243], ["Mg", 0.102, 0.3078, 0.9974], ["Mg", 0.3131, 0.9907, 0.5598], ["O", 0.8495, 0.8446, 0.3419], ["Mg", 0.3223, 0.1645, 0.1331], ["O", 0.3042, 0.3009, 0.5634], ["Mg", 0.5101, 0.2591, 0.2738], ["Mg", 0.0651, 0.733, 0.0592], ["N", 0.8096, 0.3366, 0.3422], ["Mg", 0.1554, 0.9837, 0.058], ["Mg", 0.3645, 0.2078, 0.4348], ["Mg", 0.341, 0.8898, 0.1302], ["Mg", 0.2343, 0.521, 0.016], ["Mg", 0.6639, 0.2641, 0.4623], ["O", 0.0832, 0.8992, 0.3621], ["O", 0.5272, 0.384, 0.9219], ["Mg", 0.8564, 0.1452, 0.5659], ["Mg", 0.8835, 0.7612, 0.832], ["Mg", 0.5063, 0.0765, 0.6797], ["Mg", 0.7996, 0.717, 0.6103], ["Mg", 0.2232, 0.936, 0.7551], ["Mg", 0.0909, 0.6958, 0.7939], ["Mg", 0.2471, 0.681, 0.1943], ["O", 0.3434, 0.2456, 0.277], ["O", 0.2963, 0.597, 0.5379], ["Mg", 0.0155, 0.5816, 0.5919], ["O", 0.2864, 0.2779, 0.8395], ["Mg", 0.6418, 0.6093, 0.1011], ["O", 0.6193, 0.4083, 0.5362], ["Mg", 0.6924, 0.3803, 0.2332], ["O", 0.2436, 0.0813, 0.4343], ["Mg", 0.8303, 0.3687, 0.0403], ["O", 0.2556, 0.0211, 0.1893], ["O", 0.5218, 0.2437, 0.7033], ["O", 0.1748, 0.2334, 0.1256], ["O", 0.4067, 0.5034, 0.7238], ["N", 0.9796, 0.3707, 0.0961], ["Mg", 0.9868, 0.5103, 0.9608], ["O", 0.1173, 0.4212, 0.6475], ["O", 0.8989, 0.4758, 0.5593], ["N", 0.6345, 0.2129, 0.1651], ["Mg", 0.9614, 0.3412, 0.6264], ["O", 0.52, 0.1905, 0.4153], ["O", 0.3439, 0.0646, 0.7179], ["Mg", 0.7616, 0.9674, 0.8346], ["Mg", 0.0702, 0.0301, 0.4935], ["Mg", 0.2457, 0.9156, 0.3493], ["O", 0.1317, 0.4512, 0.9166], ["O", 0.7082, 0.7347, 0.1898], ["Mg", 0.1807, 0.146, 0.2901], ["Mg", 0.9691, 0.278, 0.3751], ["O", 0.6978, 0.4505, 0.0861], ["O", 0.2062, 0.8146, 0.0613], ["Mg", 0.5194, 0.0221, 0.0059]]}, "run_times": ["r²SCAN and HSE06 on the channel's crystal in our DFT code (8 atoms): 8 s on 16 vCPUs (Intel Xeon).", "melt, quench and vibrations of the glass with PET-MAD, 6 runs (136 atoms): 2,658 to 3,147 s each on 4 vCPUs (AMD EPYC).", "r²SCAN relaxation of the glass in our DFT code, 6 runs (136 atoms): 67 to 724 s each on 16 vCPUs (AMD EPYC, Intel Xeon).", "levels of the glass in our DFT code, once with HSE06 and twice with dielectric-dependent PBE0, 6 runs (136 atoms): 313 to 885 s each on 16 vCPUs (AMD EPYC, Intel Xeon).", "melt and quench of the insulator on the channel with PET-MAD, 10 runs (307 atoms): 848 to 2,394 s each on 16 vCPUs (AMD EPYC, Intel Xeon).", "r²SCAN relaxation of the stack in our DFT code, 10 runs (403 atoms): 237 to 652 s each on 16 vCPUs (AMD EPYC, Intel Xeon)."]}